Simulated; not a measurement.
{"formula": "ZnPdCl6", "space_group": "P-31c", "property": "refractive index and optical absorption", "method": {"name": "r²SCAN+rVV10 by independent particles, moved to HSE06's gap, without excitons, local fields, phonons or spin–orbit coupling", "program": "dft", "known_error": "In our tests on 54 crystals with direct gaps over 1.2 eV, it missed the refractive index measured below the gap by 3% on average, while Abbe numbers were about a quarter too high, and absorption near the edge was often only half the measured."}, "notes": ["Local fields would lower the index and the absorption most for light polarised perpendicular to its layers. In our tests on four layered semiconductors, that index less the one within the layers was 0.2 to 0.6 too high, so a large birefringence may be half the real one, and a small one many times too small or of the wrong sign.", "If this gap lies between the filled and the empty d levels of Pd, excitations within that shell can absorb light far below it.", "The onsets share the error of HSE06's gap. We have no test on such crystals, and in our tests on nine compounds of Pd, Pt or Ir without moments, none an oxide, fluoride or chloride, HSE06 missed the measured gap by 0.3 eV on average, either way.", "Coordinates of k are in the reciprocal axes of the conventional cell.", "The remaining notes are on the crystal's structure and ground state.", "In our tests on compounds of Rh, Ir, Pd, Pt or Au with oxygen or a halogen, the gap in r²SCAN+rVV10 was typically 30 to 50% narrower than HSE06's, which may itself be too wide."], "values": {"refractive_index_at_long_wavelengths": 2.3, "electronic_permittivity": 5.29, "refractive_index_at_589_nm": 2.56, "refractive_index_at_589_nm_by_polarisation": {"across c": 2.59, "along c": 2.52}, "birefringence_at_long_wavelengths": 0.047, "birefringence_at_589_nm": 0.063, "abbe_number": null, "onset_of_direct_absorption_at_1_per_μm_eV": 2.74, "onset_above_band_gap_eV": 0.07, "onset_of_direct_absorption_at_10_per_μm_eV": 2.89, "direct_absorption_at_589_nm_per_μm": 0, "efficiency_of_an_ideal_solar_cell_0.5_μm_thick_by_direct_absorption_percent": 8.1}, "structure": {"cell": {"a": 6.059, "c": 11.284}, "sites": [["Zn", "2a", 0, 0, 0.25], ["Pd", "2c", "1/3", "2/3", 0.25], ["Cl", "12i", 0.0256, 0.3479, 0.1305]], "relaxed_in": "r²SCAN+rVV10", "starting_structure": "a guess, made by putting other elements into another crystal's structure, and relaxing or resizing it with learned potentials"}, "ground_state": {"method": "r²SCAN+rVV10", "program": "dft", "energy_above_hull_meV_per_atom": 0, "magnetic_order": "none"}, "notes_on_the_results": {"notes": ["Every transition is moved up by 1.02 eV, which makes the least direct gap 2.68 eV, as in HSE06. That is also its band gap, to within 0.02 eV.", "The transition across r²SCAN+rVV10's least direct gap, at a point near k = (0.49, −0.25, 0.45), is forbidden or nearly so: its Kane energy 2|p|²/m is under 0.01 eV. The first transition at that point whose mean Kane energy is 1 eV or more lies 2.18 eV higher.", "The polarisations' onsets lie close together: their spread, from where one reaches 1 per μm to where all do, is 0.03 eV.", "Up to 10 eV, the mean ε₂, smoothed by 0.1 eV, has 5 peaks, of which the lowest in energy and the most prominent are 9.2 at 3.2 eV, 6.2 at 4.2 eV, 6.1 at 5.4 eV and 2.4 at 8.6 eV.", "The mean index rises by 0.3530 from 656 to 486 nm, for an Abbe number of 4.4, which doesn't count, since the crystal absorbs at or near those wavelengths.", "Sunlight (AM1.5G) offers 4.4 mA/cm² above the band gap of 2.66 eV, of which a film 500 nm thick on a mirror, with no reflection at its front, absorbs 3.7. With only the radiative loss of a perfect absorber with that gap, a film's efficiency would be 8.1%.", "The remaining notes are on the crystal's structure and ground state.", "The crystal's relaxation began in space group C2/c with 16 atoms in the primitive cell, and ended within 0.03 Å of the higher symmetry of space group P-31c."]}, "run_times": {"this_property": ["HSE06 single point with band energies (16 atoms, 30 k-points, bands at 8 k-points): 57 s on 16 vCPUs (Intel Xeon).", "r²SCAN+rVV10 single point with independent-particle optics (16 atoms, 48 k-points, 24-point k-mesh for the optics, 150 bands, k·p interpolation between the k-points): 91 s on 4 vCPUs (Intel Xeon).", "r²SCAN+rVV10 single point with independent-particle optics (16 atoms, 48 k-points, 1 k-point for the optics, 37 empty bands): 66 s on 4 vCPUs (Intel Xeon).", "Together these used 26 vCPU-minutes."]}}